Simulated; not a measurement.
{"formula": "LiNiGeO4", "space_group": "Imma", "property": "band gap", "method": {"name": "HSE06, without phonons or spin–orbit coupling", "program": "dft", "known_error": "In our tests on 44 magnetic insulators of 3d metals, HSE06 missed the measured gap, mostly an edge of absorption, by 0.7 eV on average, and was usually too wide."}, "notes": ["The least direct gap is taken within one spin.", "HSE06's band edges were sought on its k-mesh, at points where the ground state's bands lie at or near their edges, and where its own levels pointed to a narrower gap. So a place that symmetry doesn't fix is usually taken from those bands, and is only rough.", "HSE06 can hold up moments and open a false gap in a compound that is really a metal, as many with one d electron or a mixed valence are.", "Coordinates of k are in the reciprocal axes of the conventional cell.", "The remaining notes are on the crystal's structure and ground state.", "r²SCAN+U can choose the wrong magnetic order, or give one to a crystal that really has none."], "values": {"band_gap_eV": 2.03, "gap_type": "indirect", "valence_top_at": "Γ", "conduction_bottom_at": "near k = (0.5, 0.44, 0.5)", "least_direct_gap_eV": 2.43, "least_direct_gap_at": "near k = (0.33, 0.47, 0.5)", "sizes_of_the_largest_moments_within_atomic_spheres_μB": {"Ni": 0.88}}, "structure": {"cell": {"a": 5.635, "b": 5.635, "c": 8.465}, "sites": [["Li", "4e", 0, 0.25, 0.6191], ["Ni", "4a", 0, 0, 0], ["Ge", "4c", 0.25, 0.25, 0.25], ["O", "8h", 0, 0.0261, 0.2487], ["O", "8i", 0.2237, 0.25, 0.0231]], "relaxed_in": "r²SCAN+U (U = 2.4 eV on Ni)", "starting_structure": "a calculated one, made by putting other elements into a structure from the Materials Project or the Crystallography Open Database and relaxing it with the learned potential PET-OMat"}, "ground_state": {"method": "r²SCAN+U", "program": "dft", "energy_above_hull_meV_per_atom": 7, "band_gap_eV": 0.48, "magnetic_order": "ferromagnetic"}, "notes_on_the_results": {"notes": ["Both edges belong to the majority spin."]}, "run_times": {"this_property": ["HSE06 single point with band energies, 2 runs (14 atoms, 48 k-points, spin-polarised): 16 s (bands at 6 k-points) and 29 s (bands at 1 k-point) on 16 vCPUs."]}}